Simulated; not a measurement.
{"formula": "La6PSe5", "space_group": "C2/m", "property": "electric field gradients and quadrupole couplings", "method": {"name": "r²SCAN+rVV10", "program": "dft", "known_error": "In our tests on 74 crystals, 83 quadrupole couplings of various elements lay typically 10% from the measured ones, and within 25% four times in five, though small ones can be far off."}, "notes": ["The gradients are for atoms at rest. Vzz is the tensor's principal value of largest size. A coupling is the size of eQVzz/h, for the isotope's tabulated quadrupole moment Q (Stone, IAEA, INDC(NDS)-0833, 2021). A site's number counts its element's sites in the structure's order."], "caution": "Some of these results are doubtful; see the notes after them.", "structure": {"cell": {"a": 7.444, "b": 12.905, "c": 7.43, "beta": 109.5}, "sites": [["La", "4i", 0.2416, 0, 0.7574], ["La", "8j", 0.242, 0.1609, 0.242], ["P", "2a", 0, 0, 0], ["Se", "2d", 0, 0.5, 0.5], ["Se", "4g", 0, 0.3334, 0], ["Se", "4h", 0, 0.1694, 0.5]], "relaxed_in": "r²SCAN+rVV10", "starting_structure": "a calculated one from the Alexandria database"}, "values": {"sites": {"La1": {"Vzz_1e21_V_per_m2": -3.6, "asymmetry": 0.04, "Vzz_axis": "along its bonds to P and Se", "isotope": "139La", "quadrupole_coupling_size_MHz": 17.9, "highest_NQR_line_MHz": 3.84}, "La2": {"Vzz_1e21_V_per_m2": -3.53, "asymmetry": 0.07, "Vzz_axis": "along its bonds to P and Se", "isotope": "139La", "quadrupole_coupling_size_MHz": 17.6, "highest_NQR_line_MHz": 3.77}, "P": {"Vzz_1e21_V_per_m2": 0.1, "asymmetry": 0.04}, "Se1": {"Vzz_1e21_V_per_m2": 2.55, "asymmetry": 0.3}, "Se2": {"Vzz_1e21_V_per_m2": 0.49, "asymmetry": 0.6}, "Se3": {"Vzz_1e21_V_per_m2": -1.41, "asymmetry": 0.2}}}, "ground_state": {"method": "r²SCAN+rVV10", "program": "dft", "energy_above_hull_meV_per_atom": 0, "magnetic_order": "none"}, "notes_on_the_results": {"notes": ["At P, Se1, Se2 and Se3, a coarser mesh of k-points may change the gradient by up to a quarter, or by 0.04 × 10²¹ V/m² where it is small."]}, "run_times": {"this_property": ["r²SCAN+rVV10 single point with electric field gradients, 2 runs (12 atoms): 24 s (288 k-points) and 36 s (576 k-points) on 16 vCPUs (AMD EPYC)."]}}